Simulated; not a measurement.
{"formula": "K3Pm2DySe6", "space_group": "C2/m", "property": "effective masses", "method": {"name": "r²SCAN+rVV10 without spin–orbit coupling or phonons, as the bare bands' conductivity masses, averaged over each edge's carriers at 300 K", "program": "Our DFT code and BoltzTraP2 26.3.1", "known_error": "We have no test with 4f electrons in the core, and in our tests against HSE06 with spin–orbit coupling, r²SCAN's mean masses were 8% off for the electrons of 12 semiconductors and 13% off for the holes of nine, which were mostly too light."}, "notes": ["A carrier's mass is the harmonic mean over directions.", "The distance to the next band is the least at one k-point, among the states within 0.1 eV of the edge.", "Real 4f levels, which are left out, can lie within the gap, and then take the place of a band edge.", "Coordinates of k are in the reciprocal axes of the conventional cell.", "The remaining notes are on the crystal's structure and ground state.", "Pm and Dy are calculated as trivalent, with their 4f electrons held in the core, so those moments and levels are left out. Their PAW files are pslibrary's, regenerated with an added f projector that was set by agreement with VASP.", "The gap in r²SCAN+rVV10 is usually too narrow, but the 4f levels that are left out, above all Pr's and Tb's, can really lie inside a wide gap, and make the real one narrower still."], "structure": {"cell": {"a": 7.35, "b": 12.731, "c": 7.949, "beta": 107.96}, "sites": [["K", "2a", 0, 0, 0], ["K", "4g", 0, 0.332, 0], ["Pm", "4h", 0, 0.1665, 0.5], ["Dy", "2d", 0, 0.5, 0.5], ["Se", "4i", 0.2438, 0, 0.7114], ["Se", "8j", 0.2337, 0.3366, 0.711]], "relaxed_in": "r²SCAN+rVV10", "starting_structure": "a calculated one from the Alexandria database"}, "values": {"electron_mass_mₑ": 0.53, "electron_masses_by_direction_mₑ": {"along a": 0.46, "along b": 0.46, "normal to the ab plane": 0.72}, "electron_density_of_states_mass_mₑ": 1.4, "effective_density_of_conduction_states_at_300_K_per_cm3": 3.9e+19, "conduction_bottom_at": "zone-boundary point k = (0, 1, 0)", "distance_to_the_next_conduction_band_eV": 0.36, "hole_mass_mₑ": 0.71, "hole_masses_by_direction_mₑ": {"along b": 0.52, "along a": 0.52, "normal to the ab plane": 2.8}, "hole_density_of_states_mass_mₑ": 1.4, "effective_density_of_valence_states_at_300_K_per_cm3": 3.9e+19, "valence_top_at": "Γ", "distance_to_the_next_valence_band_eV": 0.0}, "ground_state": {"method": "r²SCAN+rVV10", "program": "our DFT code", "energy_above_hull_meV_per_atom": 2, "magnetic_order_without_4f_moments": "none"}, "notes_on_the_results": {"notes": ["Two bands meet at the valence top, to within 5 meV."]}, "run_times": {"this_property": ["Our DFT code, r²SCAN+rVV10 single point with band energies, 6 runs (12 atoms, 3×3×3 k-mesh): from 9 s (bands at 209 k-points) to 35 s (bands at 288 k-points) on 16 vCPUs, summing to 2.1 min.", "BoltzTraP2, band interpolation and Boltzmann transport (12 atoms, 6 bands, 771 irreducible k-points): 36 s on 4 vCPUs (AMD EPYC).", "Together these used 35 vCPU-minutes."]}}